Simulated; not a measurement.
{"formula": "LaPtIn", "space_group": "P-62m", "property": "Bader charges", "method": {"name": "r²SCAN, with Bader's analysis of the density", "program": "our DFT code", "known_error": "In our tests on over 100 crystals, our DFT code's and VASP's mean charges of an element differed by 0.01 e in the median, and by about 0.3 e at most, in perchlorates, where our DFT code's match a calculation with all the electrons."}, "notes": ["Sites are numbered by element in the order of the structure's list, and are given only where an element's atoms differ by 0.05 e or more.", "A Bader charge is not an oxidation state: in a salt it's usually smaller, and in an alloy it also counts how the atoms share the space.", "Our own script averages the atoms' charges, and gives any maximum of the density on a bond between two like atoms of a non-metal or metalloid to those atoms.", "Electrons between the atoms, as in an electride, count as an atom's unless the density has a maximum there.", "The values leave out spin–orbit coupling."], "caution": "The crystal's structure or ground state is in some doubt; see the notes after the results.", "structure": {"cell": {"a": 7.774, "c": 4.129}, "sites": [["La", "3f", 0.4137, 0, 0], ["Pt", "1a", 0, 0, 0], ["Pt", "2d", "1/3", "2/3", 0.5], ["In", "3g", 0.7535, 0, 0.5]], "relaxed_in": "r²SCAN", "starting_structure": "a calculated one from the Materials Project"}, "values": {"mean_charges_e": {"La": 1.51, "Pt": -1.6, "In": 0.09}, "charges_of_unlike_sites_e": {"Pt1": -1.53, "Pt2": -1.64}, "mean_basin_volumes_Å3": {"La": 21.8, "Pt": 27.8, "In": 22.4}}, "ground_state": {"method": "r²SCAN", "program": "our DFT code", "energy_above_hull_meV_per_atom": 0, "magnetic_order": "none"}, "notes_on_the_results": {"notes": ["The remaining notes are on the crystal's structure and ground state.", "Learned potentials relaxed some other structures of this formula and put them higher, and DFT didn't calculate them, so one may still be lower."]}, "run_times": {"this_property": ["Our DFT code, r²SCAN single point with Bader charges (9 atoms, 588 k-points): 27 s on 4 vCPUs (AMD EPYC)."]}}